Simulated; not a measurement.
{"formula": "TaFeB3", "space_group": "Cmcm", "property": "relaxed structure and formation energy", "method": {"name": "r²SCAN", "program": "dft", "known_error": "On magnetic metals in our tests, it missed measured formation enthalpies by 0.08 eV per atom and volumes by 2% on average. Its competing phases and elements may have used one too. Put on one zero, their energies agreed within 0.13 meV per atom in nine of ten, but about one magnetic run in fifty ended in another state."}, "notes": ["A learned potential took the relaxation's first steps, and DFT finished it. No distortion of lower symmetry was looked for, except any that an order of spins or orbitals brings, so the crystal may be unstable against one.", "The values with spin–orbit coupling rest on a further run, with no atom moved and the spins started along c. All the others leave it out.", "The hull is built from a list of measured and predicted phases of these elements, in the same method. Most of those were relaxed by a learned potential and then loosely by DFT, which in a few left the potential's cell as it was.", "In our tests the cohesive energies of 22 transition metals missed by 0.4 eV per atom on average, and a compound carries its elements' errors in proportion.", "The states at the Fermi level are averaged over about 0.1 eV.", "A label such as B1 counts that element's sites, in the structure's order.", "The formation energy is relative to bcc Ta, ferromagnetic bcc Fe and α-rhombohedral B.", "Our list of phases has no other structure of this formula, so none was compared.", "r²SCAN puts the magnetic metals Cr, Fe and Co too low in energy beside many of their compounds, so one that has been made can seem unstable, most of all where that element is among its competing phases. In our tests, the formation energies of CoSb, Co₂P, Zr₂Co, HfCo₂, FeGe, FeSi and Cr₃Si lay about 0.1 to 0.2 eV per atom above measured ones, but those of Pt's alloys with Cr or Fe (CrPt₃, FePt, FePt₃ and Fe₃Pt) lay about as far below.", "r²SCAN can give a metal moments that are too large, or that the real one lacks, and can choose the wrong order."], "caution": "Some of these results are doubtful; see the notes after them.", "values": {"formation_energy_eV_per_atom": -0.526, "energy_above_hull_meV_per_atom": 37, "cohesive_energy_eV_per_atom": 6.77, "band_gap_eV": 0.0, "states_at_fermi_level_per_eV_per_atom": 0.29, "unenhanced_sommerfeld_coefficient_mJ_per_K2_per_mol_of_atoms": 0.68, "density_g_per_cm3": 10.22, "volume_Å3_per_atom": 8.75, "magnetic_order": "antiferromagnetic", "kind_of_order_is_decided_in_this_method": true, "net_moment_μB_per_formula_unit": 0.0, "formation_energy_with_spin_orbit_eV_per_atom": -0.523, "band_gap_with_spin_orbit_eV": 0.0, "states_at_fermi_level_with_spin_orbit_per_eV_per_atom": 0.29, "dimensions_of_bonding": 3, "is_polar": false, "nearest_neighbours_Å": {"B–B": 1.77, "Fe–B": 2.07, "Ta–B": 2.39}, "neighbours": {"Ta": "12 B at 2.39 to 2.48 Å, 2 Fe at 2.75 Å and 6 Ta (2 at 3.02, 2 at 3.11 and 2 at 3.22 Å)", "Fe": "7 B (1 at 2.07, 2 at 2.11 and 4 at 2.25 Å), 2 Ta at 2.75 Å and 4 Fe at 2.76 Å", "B1": "3 B (2 at 1.79 and 1 at 1.84 Å), 2 Fe at 2.11 Å and 4 Ta at 2.40 Å", "B2": "3 B (2 at 1.77 and 1 at 1.84 Å) and 6 Ta (4 at 2.39 and 2 at 2.43 Å)", "B3": "2 B at 1.79 Å (116° apart), 5 Fe (1 at 2.07 and 4 at 2.25 Å) and 2 Ta at 2.48 Å"}, "lowest_mixture_of_other_formulas": [{"formula": "Ta5B12", "space_group": "R-3m", "share_of_atoms": 0.68, "formation_energy_eV_per_atom": -0.711, "structure_is_from": "our own calculations"}, {"formula": "Fe3B2", "space_group": "P4/mbm", "share_of_atoms": 0.2, "formation_energy_eV_per_atom": -0.254, "structure_is_from": "OQMD"}, {"formula": "Fe2B", "space_group": "I4/mcm", "share_of_atoms": 0.12, "formation_energy_eV_per_atom": -0.243, "structure_is_from": "the Materials Project"}], "energy_above_that_mixture_meV_per_atom": 37}, "structure": {"cell": {"a": 3.223, "b": 17.946, "c": 3.025}, "sites": [["Ta", "4c", 0, 0.0758, 0.25], ["Fe", "4c", 0, 0.7962, 0.25], ["B", "4c", 0, 0.3721, 0.25], ["B", "4c", 0, 0.4744, 0.25], ["B", "4c", 0, 0.6807, 0.25]], "relaxed_in": "r²SCAN", "before_relaxation": {"source": "a calculated one from the Open Quantum Materials Database", "space_group": "Cmcm", "cell": {"a": 3.226, "b": 17.865, "c": 3.035}, "sites": [["Ta", "4c", 0, 0.0769, 0.25], ["Fe", "4c", 0, 0.7964, 0.25], ["B", "4c", 0, 0.3701, 0.25], ["B", "4c", 0, 0.4744, 0.25], ["B", "4c", 0, 0.6825, 0.25]]}}, "notes_on_the_results": {"notes": ["The relaxed crystal is itself among the listed phases, one from OQMD.", "In its magnetic order, a distortion shifts atoms by up to 0.01 Å, which is averaged out in the structure that is given.", "Its electrons could fill whole bands, but these overlap the next by at least 1.41 eV."]}, "run_times": {"relaxation_and_ground_state": ["The learned potential PET-OMat, first guess at the structure, which DFT may not use (10 atoms): 9 s on 4 vCPUs (Intel Xeon).", "r²SCAN single point, 11 runs: from 5 s (10 atoms, 528 k-points, light settings) to 51 s (20 atoms, 264 k-points, spin-polarised, light settings) on 4 vCPUs, summing to 3.6 min.", "r²SCAN single point, 3 runs (20 atoms, 288 k-points, spin-polarised, light settings): 3 s each on one H100 GPU, summing to 10 s.", "r²SCAN single point, 9 runs (spin-polarised): from 8 s (10 atoms, 960 k-points) to 26 s (20 atoms, 480 k-points) on 16 vCPUs, summing to 2.4 min.", "r²SCAN relaxation, 3 runs (10 atoms, spin-polarised): from 25 s (384 k-points, 7 steps) to 1.9 min (960 k-points, 6 steps) on 4 vCPUs, summing to 2.8 min.", "r²SCAN relaxation, 5 runs (spin-polarised): from 13 s to 24 s (both of those: 20 atoms, 216 k-points, 6 steps) on 16 vCPUs (AMD EPYC), summing to 84 s.", "r²SCAN single point (20 atoms, 288 k-points, spin-polarised, light settings): 8 s on one H100 GPU.", "r²SCAN relaxation (20 atoms, 240 k-points, spin-polarised, 11 steps): 3.8 min on 16 vCPUs (AMD EPYC).", "r²SCAN single point with band energies (20 atoms, 480 k-points, bands at 316 k-points, spin-polarised): 40 s on 16 vCPUs (AMD EPYC).", "r²SCAN single point with density of states (20 atoms, 120 k-points, 960-point k-mesh for the density of states, spin-polarised): 29 s on 16 vCPUs (AMD EPYC).", "r²SCAN+SOC single point with density of states (20 atoms, 120 k-points, 960-point k-mesh for the density of states): 5.9 min on 16 vCPUs (AMD EPYC).", "Together these used 4.3 vCPU-hours and 18 s of an H100."]}}